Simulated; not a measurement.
{"material": "amorphous Fe₇₄B₁₆Si₁₀", "nominal_atomic_percent": {"B": 16.0, "Fe": 74.0, "Si": 10.0}, "how_its_cells_were_made": "The learned potential PET-OMat-S 1.0 cooled 4 melts of about 100 atoms (starting temperature 2400 to 2600 K) at 67 to 72 K/ps, with its pressure corrected to DFT's, to 45% of their starting temperature, and then to 300 K in a few ps. VASP, in r²SCAN at one k-point, with collinear spin from a ferromagnetic start, then relaxed each glass's atoms and volume at 0 K. So fast a quench leaves more disorder than a real glass has, and the composition may really crystallise or unmix.", "cell": "Number 1 of 4. One cell's values scatter about the glass's.", "atoms_in_the_cell": {"B": 16, "Fe": 74, "Si": 10}, "structure": {"method": "A learned potential's quench, relaxed in r²SCAN by VASP.", "cubic_cell_side_angstrom": 10.243, "positions_angstrom": {"B": [[5.01, 5.88, 4.01], [0.43, 6.5, 2.0], [8.65, 4.84, 9.7], [8.77, 3.14, 6.83], [3.37, 3.12, 3.17], [4.94, 2.83, 5.98], [1.57, 9.66, 3.36], [6.59, 7.01, 7.09], [4.81, 9.46, 5.8], [2.75, 1.2, 0.79], [6.54, 1.61, 9.64], [4.74, 9.37, 10.18], [5.1, 6.4, 0.9], [9.34, 3.16, 10.05], [7.65, 1.05, 8.45], [3.58, 5.6, 7.64]], "Fe": [[0.27, 4.83, 0.46], [6.6, 5.74, 5.38], [4.34, 1.15, 9.61], [6.23, 1.03, 5.21], [1.62, 4.44, 6.36], [0.35, 2.31, 6.21], [2.63, 9.04, 6.52], [8.16, 1.2, 6.54], [3.56, 7.73, 0.5], [1.72, 5.56, 8.8], [8.62, 8.93, 0.53], [2.24, 6.65, 6.48], [9.71, 1.74, 8.34], [8.54, 1.17, 0.18], [9.93, 4.23, 8.11], [1.91, 0.86, 7.78], [6.51, 9.79, 9.21], [6.17, 8.14, 0.9], [8.03, 5.42, 7.49], [9.76, 2.33, 2.04], [4.57, 7.47, 2.68], [10.18, 0.51, 3.98], [4.61, 7.35, 6.6], [2.13, 1.43, 2.79], [4.4, 9.51, 8.03], [4.07, 5.37, 9.66], [8.72, 9.54, 8.2], [7.65, 3.2, 8.7], [6.08, 7.96, 4.76], [5.48, 3.34, 9.94], [3.77, 3.35, 7.85], [1.92, 0.71, 5.14], [0.92, 1.94, 0.11], [7.78, 3.84, 1.21], [2.51, 9.71, 9.76], [2.05, 7.82, 2.59], [4.19, 4.96, 5.78], [9.63, 4.76, 2.72], [5.84, 1.89, 7.67], [2.99, 2.89, 5.26], [8.66, 2.21, 4.42], [3.51, 9.37, 4.2], [5.29, 7.43, 8.95], [8.68, 6.64, 4.24], [9.65, 6.63, 9.01], [6.93, 3.45, 6.0], [7.57, 7.58, 8.91], [0.85, 3.21, 4.12], [4.68, 4.55, 1.79], [5.26, 3.67, 4.04], [6.28, 0.51, 1.1], [6.68, 5.54, 10.07], [6.57, 9.27, 6.88], [0.82, 8.38, 4.99], [9.92, 8.39, 2.77], [4.3, 1.35, 3.98], [0.9, 7.74, 0.32], [8.67, 6.56, 1.13], [3.01, 5.05, 3.63], [0.72, 8.25, 7.82], [0.67, 10.19, 1.51], [8.23, 9.49, 4.69], [2.42, 5.77, 1.29], [8.51, 7.8, 6.44], [5.65, 4.85, 7.75], [2.92, 3.36, 0.06], [3.97, 1.01, 6.51], [0.88, 6.05, 4.15], [6.54, 5.96, 2.54], [6.76, 2.16, 2.84], [9.34, 4.51, 5.4], [3.83, 9.9, 1.76], [4.51, 2.1, 1.71], [5.93, 9.84, 3.22]], "Si": [[1.61, 3.68, 2.0], [1.56, 3.09, 8.39], [0.24, 9.97, 9.49], [10.17, 10.12, 6.36], [0.02, 6.26, 6.63], [7.59, 4.27, 3.77], [3.2, 7.14, 4.57], [8.39, 0.3, 2.46], [7.54, 8.13, 2.76], [2.92, 7.59, 8.51]]}}, "density": {"method": "The volume that VASP's r²SCAN gave after the learned potential's quench.", "known_error": "Against 31 measured amorphous metals it was 3% high on average, and its root-mean-square error in a change was 9%.", "g_per_cm3": 7.09}}